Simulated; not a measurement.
{"formula": "Rb2Np3HfO12", "space_group": "R-3m", "property": "refractive index and optical absorption", "method": {"name": "r²SCAN by independent particles, moved to HSE06's gap, without excitons, local fields, phonons or spin–orbit coupling", "program": "dft", "known_error": "We have no test on magnets, and in our tests on 54 other crystals with direct gaps over 1.2 eV, it missed the refractive index measured below the gap by 3% on average."}, "notes": ["Spin–orbit coupling, which is left out, splits a partly filled f shell, and may change the gap and this spectrum markedly.", "The onsets share the error of HSE06's gap. We have no test on such magnets, and in our tests on four magnetic dioxides of actinides HSE06 missed the measured gap by 0.3 eV on average.", "The remaining notes are on the crystal's structure and ground state.", "A partly filled 5f shell has several states in r²SCAN, and a calculation can end in one that is up to 0.1 eV per atom above the lowest, with another gap and another ranking of the magnetic orders.", "The ground state's moments on neptunium are the spins alone, without the orbital moments that spin–orbit coupling brings. The real moments on neptunium, and their order, may be quite different, or they may vanish.", "r²SCAN puts the filled 5f levels of neptunium too high and the empty ones too low, so the real gap may be much wider than r²SCAN's, as it was by 1.5 to 2 eV in our tests of three dioxides.", "With spin–orbit coupling a gap in r²SCAN is usually too narrow, so it needn't be nearer the real one than the gap without.", "r²SCAN can choose the wrong magnetic order, or give one to a crystal that really has none."], "caution": "Some of these results are doubtful; see the notes after them.", "values": {"refractive_index_at_long_wavelengths": 1.99, "electronic_permittivity": 3.97, "refractive_index_at_589_nm": 2.06, "refractive_index_at_589_nm_by_polarisation": {"across c": 2.06, "along c": 2.04}, "birefringence_at_long_wavelengths": 0.008, "birefringence_at_589_nm": 0.022, "abbe_number": 21, "onset_of_direct_absorption_at_1_per_μm_eV": 4.19, "onset_above_band_gap_eV": 0.72, "onset_of_direct_absorption_at_10_per_μm_eV": 4.47, "direct_absorption_at_589_nm_per_μm": 0, "efficiency_of_an_ideal_solar_cell_0.5_μm_thick_by_direct_absorption_percent": 0.1}, "structure": {"cell": {"a": 7.828, "c": 18.341}, "sites": [["Rb", "6c", 0, 0, 0.3728], ["Np", "9d", 0.5, 0, 0.5], ["Hf", "3a", 0, 0, 0], ["O", "18h", 0.1269, 0.8731, 0.9373], ["O", "18h", 0.1284, 0.8716, 0.1905]], "relaxed_in": "r²SCAN", "starting_structure": "a calculated one from the Alexandria database"}, "ground_state": {"method": "r²SCAN", "program": "dft", "energy_above_hull_meV_per_atom": 36, "magnetic_order": "antiferromagnetic", "kind_of_order_is_decided_in_this_method": false}, "notes_on_the_results": {"notes": ["Every transition is moved up by 1.81 eV, which makes the least direct gap 3.49 eV, as in HSE06. The band gap in HSE06 is 3.46 eV, and without phonons nothing is absorbed between the two.", "The transition across r²SCAN's least direct gap is forbidden or nearly so: its Kane energy 2|p|²/m is under 0.01 eV. The first transition at that point whose mean Kane energy is 1 eV or more lies 2.20 eV higher.", "Direct absorption that is under 1 per μm, but can still matter in a thick piece, begins at the least direct gap of 3.49 eV.", "Some polarisation reaches 1 per μm at 4.18 eV, and at 4.35 eV all of them do, a spread of 0.17 eV. By axis, it is first reached at 4.18 eV across c and 4.35 eV along c.", "Up to 10 eV, the mean ε₂, smoothed by 0.1 eV, has peaks of 4.3 at 4.9 eV and 4.3 at 7.4 eV.", "The shift exceeds the gap that it corrects, so the strength of the absorption near the edge is uncertain. Where that absorption is strong, the index is uncertain too, even at long wavelengths. In a magnet one shift for all transitions is crude, and those within an ion's own shell, which colour many such crystals, are missing. With Np, spin–orbit coupling could lower the edge by anything from almost nothing to about 1.2 eV, and no value from this spectrum is corrected for that. If p, d or f levels of Np form a band edge, spin–orbit coupling mixes them, which can brighten a weak or forbidden transition, though not one that parity forbids, and can shrink the spread between polarisations. r²SCAN misplaces the f levels of Np, so the transitions from or to them are unreliable.", "The order of its spins splits polarisations that the given structure makes alike, so the spread of the onsets is unsure, and the birefringence may owe something to that order.", "The remaining notes are on the crystal's structure and ground state.", "The magnetic order is undecided, since the lowest states are too close to rank with confidence.", "The ground state's band edges weren't searched for again with spin–orbit coupling, so its gap with that may be too wide."]}, "run_times": {"this_property": ["HSE06 single point with band energies, 2 runs (36 atoms, 16 k-points, bands at 4 k-points, spin-polarised): 11 to 17 min each on 32 vCPUs (Intel Xeon).", "PBEsol+U single point, 2 runs (36 atoms, 4 k-points, spin-polarised): 64 s to 1.7 min each on 4 vCPUs (Intel Xeon).", "PBEsol+U search for the lowest filling of the orbitals (36 atoms, 4 k-points, spin-polarised, light settings): 1.9 min on 4 vCPUs (Intel Xeon).", "r²SCAN single point with independent-particle optics, 2 runs (36 atoms, 64 k-points, spin-polarised): 4.2 min (1 k-point for the optics, 137 empty bands) and 3.8 h (210 empty bands, k·p interpolation between the k-points) on 16 vCPUs (Intel Xeon).", "Together these used 77 vCPU-hours."]}}